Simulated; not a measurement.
{"formula": "C13H10BrNO", "space_group": "P2_1", "property": "orbital make-up of the electronic states", "method": {"name": "r²SCAN+rVV10, with Löwdin's projections of the states", "program": "our DFT code", "known_error": "In our tests on 61 crystals, our DFT code and VASP agreed within 0.05 eV on a centre and 1 point on a share nine times in ten, but another choice of orbitals often changes a share by 10 to 60% of itself, and typically moves a centre by 0.1 eV, or by 0.3 for an early metal's d and 0.7 for a metal's p."}, "notes": ["Our DFT code projects the states on free atoms' orbitals, made orthogonal by Löwdin's method, and our own script averages over energy, so counts and shares are approximate.", "A shell's centre is the mean energy of the middle 80% of its filled states, over all its element's atoms, and its marks are the means around their 10% and 90% points. Its count includes its share of the bonds, so a formally empty shell has one too.", "Energies are from the valence-band top, and states are counted down to −12 eV. A shell may have gaps between its marks, so its centre is a mean and needn't be a level. Weight in a distant band can pull a mark far out, and the centre too.", "The shares of the highest filled and the lowest empty state are means over any states that are degenerate with them. Those within 0.3 eV can differ, since a flatter band nearby can outweigh that state.", "The rest of the states lies in shells that aren't named, such as most elements' outer s, or in no orbital, as between the atoms.", "These states are calculated without spin–orbit coupling, which would split Br 4p.", "The remaining notes are on the crystal's structure and ground state.", "In a crystal of molecules, the gap in r²SCAN+rVV10 was typically 35 to 45% narrower than by G₀W₀ in our tests."], "caution": "Some of these results are doubtful; see the notes after them.", "structure": {"cell": {"a": 3.829, "b": 10.492, "c": 13.041, "beta": 96.42}, "sites": [["C", "2a", 0.0241, 0, 0.1982], ["C", "2a", 0.0331, 0.5921, 0.7279], ["C", "2a", 0.1002, 0.0732, 0.374], ["C", "2a", 0.1311, 0.4388, 0.9743], ["C", "2a", 0.2207, 0.8912, 0.229], ["C", "2a", 0.2926, 0.9656, 0.4059], ["C", "2a", 0.2974, 0.462, 0.0767], ["C", "2a", 0.2888, 0.3675, 0.1525], ["C", "2a", 0.35, 0.8748, 0.3316], ["C", "2a", 0.3641, 0.0964, 0.7968], ["C", "2a", 0.3797, 0.0016, 0.7236], ["C", "2a", 0.4435, 0.3871, 0.252], ["C", "2a", 0.4715, 0.5786, 0.1033], ["H", "2a", 0.0115, 0.345, 0.9607], ["H", "2a", 0.1883, 0.6755, 0.7513], ["H", "2a", 0.1549, 0.2786, 0.1308], ["H", "2a", 0.2776, 0.82, 0.1731], ["H", "2a", 0.2213, 0.1842, 0.7783], ["H", "2a", 0.2477, 0.0167, 0.6466], ["H", "2a", 0.4003, 0.9529, 0.4856], ["H", "2a", 0.4293, 0.315, 0.3108], ["H", "2a", 0.3535, 0.638, 0.9671], ["H", "2a", 0.5021, 0.7905, 0.3549], ["O", "2a", 0.4825, 0.672, 0.0336], ["N", "2a", 0.1295, 0.5242, 0.9025], ["Br", "2a", 0.0037, 0.198, 0.4732]], "relaxed_in": "r²SCAN+rVV10", "starting_structure": "a measured one from the Crystallography Open Database"}, "values": {"filled_shells": {"C 2p": {"electrons_per_atom": 2.7, "centre_eV": -5.05, "lower_mark_eV": -9.5, "upper_mark_eV": -1.2}, "H 1s": {"electrons_per_atom": 0.7, "centre_eV": -6.19, "lower_mark_eV": -10.0, "upper_mark_eV": -3.4}, "O 2p": {"electrons_per_atom": 4.6, "centre_eV": -5.02, "lower_mark_eV": -9.4, "upper_mark_eV": -1.2}, "N 2p": {"electrons_per_atom": 3.5, "centre_eV": -4.14, "lower_mark_eV": -8.8, "upper_mark_eV": -1.1}, "Br 4p": {"electrons_per_atom": 5.0, "centre_eV": -2.83, "lower_mark_eV": -5.9, "upper_mark_eV": -1.3}}, "shares_within_0.3_eV_of_the_valence_band_top_percent": {"C 2p": 74, "O 2p": 16, "N 2p": 9, "Br 4p": 1, "the rest": 1}, "shares_within_0.3_eV_of_the_conduction_band_bottom_percent": {"C 2p": 81, "N 2p": 13, "O 2p": 3, "the rest": 3}, "shares_of_the_highest_filled_state_percent": {"C 2p": 74, "O 2p": 17, "N 2p": 8, "the rest": 1}, "shares_of_the_lowest_empty_state_percent": {"C 2p": 80, "N 2p": 13, "O 2p": 2, "H 1s": 1, "Br 4p": 1, "the rest": 4}}, "ground_state": {"method": "r²SCAN+rVV10", "program": "our DFT code", "energy_above_hull_meV_per_atom": 253, "magnetic_order": "none"}, "notes_on_the_results": {"notes": ["What a shell has below the lowest energy that is counted, as in the 2s bands of N, O and F, is left out, so its count can be short. That limit may run through a band here, so the marks and centres of H 1s may depend on it."]}, "run_times": {"this_property": ["Our DFT code, r²SCAN+rVV10 single point with density of states (52 atoms, 63 k-points, 450-point k-mesh for the density of states): 7.4 min on 16 vCPUs (Intel Xeon)."]}}